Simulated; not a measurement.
{"title": "The residual resistivity of amorphous Ti36Si54N10", "composition, at.%": {"Ti": 35.7, "Si": 54.3, "N": 10.0}, "series": ["The residual resistivity of amorphous Ti–Si–N with Ti:Si about 2:3", "The residual resistivity of amorphous Ti–Si–N with about 10 at.% N"], "method": "The Kubo–Greenwood formula, summed by our own script on the levels and velocities of plane-wave PAW DFT in VASP 6.6.1, in r²SCAN, PBEsol and LDA, all on structures that PBEsol relaxed at 520 eV on 2×2×2 k-points. Each method has one self-consistent run on each cell, on 8 other inequivalent k-points, at 400 eV, with a Gaussian smearing of 0.1 eV and the PBE PAW datasets N, Si and Ti_pv. The runs have no spin, and no moments were tried. A periodic cell conducts perfectly by itself, so each one's conductivity, as a mean over directions, was summed with an added scattering rate η of 0.1 to 0.5 eV (a Lorentzian's half width), and fitted to 1/(ρ + aη) + cη. The result is the cells' mean ρ, and the extrapolation is our own. The atoms are at rest, so it leaves out phonons, as well as grain boundaries, surfaces, spin–orbit coupling and localisation beyond the cell.", "structures found by": "Three glasses of 140 atoms in a cube were quenched on the learned potential PET-MAD-XS, which has no spin, with every mass set to 40 u. Each random packing was held at 4200 K for 4 ps, cooled to 1260 K at a fixed volume, in 20 ps, and then further at zero pressure. The learned potential PET-MAD relaxed its atoms, and PBEsol then relaxed those and its volume. That is a far faster quench than any real one, and a deposited film may be less dense, differently ordered, partly crystalline or of several phases.", "our tests": "We haven't tested the size of the glass's cell, or the speed of its quench.", "lab check": "This method missed its lab check on glasses. r²SCAN (or PBEsol, for one with moments) was off by a factor of 1.5 on average, where our limit for passing is 1.35, against the measured resistivities of 14 amorphous alloys of transition metals with Si, Al or N. It was too low for 12 of them, and sevenfold too low for the richest in Si. It also put two of Ti with Si in the wrong order, among three pairs that differ only in composition. All were of two elements, only one had N, and none had Cu, Ru, Rh, Ir, B, C, O or two transition metals.", "doubts": ["In our lab check, glasses with 65% of Si or more came out too low, by up to sevenfold.", "Some of these results are doubtful; see the notes after them."], "results": {"r²SCAN": {"the residual resistivity, in µΩ·cm": 184, "the same from each cell alone, µΩ·cm": [183, 170, 199], "the same from η of 0.2 to 0.6 eV, µΩ·cm": 183, "states at the Fermi level, per eV and atom": 0.47}, "PBEsol": {"the residual resistivity, in µΩ·cm": 178, "the same from each cell alone, µΩ·cm": [178, 166, 191], "the same from η of 0.2 to 0.6 eV, µΩ·cm": 177, "states at the Fermi level, per eV and atom": 0.51}, "LDA": {"the residual resistivity, in µΩ·cm": 179, "the same from each cell alone, µΩ·cm": [178, 168, 191], "the same from η of 0.2 to 0.6 eV, µΩ·cm": 178, "states at the Fermi level, per eV and atom": 0.52}}, "the methods' range, as % of their mean": 3, "each element's rough share of the states at the Fermi level within the atoms' spheres, in r²SCAN, %": {"Ti": 83, "Si": 15, "N": 2}, "the relaxed cells, in PBEsol": {"density, g/cm³": 4.02, "shortest and typical distance from an atom of the first element to the nearest of the second, Å": {"N–N": [2.53, 2.79], "N–Ti": [1.86, 1.99], "N–Si": [1.78, 2.38], "Ti–Ti": [2.64, 2.9], "Ti–Si": [2.42, 2.53], "Si–Si": [2.26, 2.43]}}, "the first cell": {"vectors, Å": [[12.493, 0.0, 0.0], [0.0, 12.493, 0.0], [0.0, 0.0, 12.493]], "atoms, Å": [["N", 8.08, 2.34, 6.08], ["N", 6.5, 11.54, 3.24], ["N", 1.66, 3.25, 5.23], ["N", 0.2, 3.66, 7.67], ["N", 6.25, 8.76, 8.94], ["N", 8.91, 9.02, 1.98], ["N", 4.06, 9.99, 5.57], ["N", 5.45, 7.51, 11.41], ["N", 12.41, 3.22, 2.43], ["N", 4.9, 0.4, 1.0], ["N", 11.43, 8.64, 4.07], ["N", 1.01, 5.46, 3.64], ["N", 10.94, 10.13, 6.44], ["N", 9.96, 3.78, 12.41], ["Si", 2.91, 8.16, 7.96], ["Si", 1.9, 8.59, 3.14], ["Si", 9.14, 9.77, 10.2], ["Si", 6.13, 9.35, 1.48], ["Si", 9.36, 7.33, 9.69], ["Si", 6.77, 3.06, 10.36], ["Si", 4.33, 2.75, 3.79], ["Si", 2.91, 6.5, 9.9], ["Si", 1.63, 11.54, 6.25], ["Si", 5.44, 7.46, 4.65], ["Si", 1.32, 1.41, 0.62], ["Si", 2.7, 5.94, 4.21], ["Si", 9.2, 3.79, 3.32], ["Si", 11.79, 5.97, 0.81], ["Si", 9.31, 6.54, 7.37], ["Si", 8.88, 0.23, 12.24], ["Si", 5.26, 4.24, 0.27], ["Si", 11.3, 0.82, 0.11], ["Si", 10.44, 7.5, 12.22], ["Si", 4.48, 6.27, 6.72], ["Si", 8.0, 5.87, 11.3], ["Si", 4.41, 3.05, 10.92], ["Si", 4.55, 10.67, 11.27], ["Si", 8.95, 11.23, 8.36], ["Si", 2.13, 3.89, 0.47], ["Si", 0.3, 1.92, 8.04], ["Si", 3.61, 10.55, 8.79], ["Si", 2.2, 11.18, 10.69], ["Si", 6.6, 2.26, 2.98], ["Si", 3.38, 1.62, 7.12], ["Si", 11.98, 3.29, 10.16], ["Si", 11.02, 0.68, 5.19], ["Si", 11.39, 9.31, 10.93], ["Si", 9.04, 0.86, 6.77], ["Si", 10.82, 10.29, 3.71], ["Si", 6.58, 4.99, 8.58], ["Si", 3.44, 6.06, 0.06], ["Si", 0.29, 11.79, 3.94], ["Si", 10.63, 5.7, 5.49], ["Si", 6.95, 6.5, 6.7], ["Si", 6.57, 0.51, 7.73], ["Si", 11.59, 11.47, 1.78], ["Si", 6.95, 10.75, 6.71], ["Si", 4.5, 0.5, 9.06], ["Si", 11.76, 7.04, 9.45], ["Si", 7.83, 0.52, 9.89], ["Si", 1.91, 6.34, 6.62], ["Si", 8.95, 6.07, 3.82], ["Si", 9.48, 0.03, 2.23], ["Si", 0.09, 8.65, 1.35], ["Si", 5.32, 2.78, 8.06], ["Si", 6.92, 12.25, 4.86], ["Si", 0.8, 6.31, 11.33], ["Si", 4.4, 8.55, 12.48], ["Si", 8.79, 4.56, 9.41], ["Si", 1.93, 8.27, 12.4], ["Si", 10.45, 1.52, 8.66], ["Si", 7.02, 10.76, 12.01], ["Si", 1.84, 3.4, 10.63], ["Si", 8.36, 7.9, 0.62], ["Si", 3.61, 4.44, 8.83], ["Si", 2.15, 0.93, 2.88], ["Si", 6.04, 5.71, 3.14], ["Si", 10.82, 3.12, 5.17], ["Si", 0.1, 11.02, 9.57], ["Si", 3.53, 0.79, 4.98], ["Si", 5.79, 4.65, 5.24], ["Si", 7.2, 4.14, 1.6], ["Si", 7.56, 8.89, 5.31], ["Si", 3.85, 4.83, 2.22], ["Si", 7.17, 2.21, 0.02], ["Si", 11.97, 6.95, 7.06], ["Si", 2.93, 1.12, 10.81], ["Si", 1.45, 10.72, 1.95], ["Si", 1.12, 9.76, 7.76], ["Si", 3.9, 10.14, 2.0], ["Ti", 9.6, 2.43, 10.92], ["Ti", 9.66, 10.15, 0.38], ["Ti", 11.63, 11.95, 7.38], ["Ti", 0.38, 0.93, 10.56], ["Ti", 9.3, 11.11, 5.77], ["Ti", 1.73, 3.57, 3.27], ["Ti", 11.72, 1.46, 2.76], ["Ti", 11.05, 9.25, 8.27], ["Ti", 4.83, 0.15, 2.98], ["Ti", 6.27, 6.62, 0.59], ["Ti", 5.44, 9.93, 4.1], ["Ti", 4.55, 11.66, 6.54], ["Ti", 10.74, 4.35, 7.83], ["Ti", 7.16, 8.35, 10.75], ["Ti", 5.28, 8.81, 7.01], ["Ti", 0.17, 7.08, 4.52], ["Ti", 10.48, 7.77, 2.47], ["Ti", 7.93, 2.61, 8.13], ["Ti", 5.46, 0.56, 11.58], ["Ti", 3.1, 12.08, 0.48], ["Ti", 11.65, 4.84, 3.08], ["Ti", 3.35, 3.99, 6.07], ["Ti", 4.04, 2.27, 1.3], ["Ti", 0.94, 5.14, 8.89], ["Ti", 1.52, 6.3, 1.72], ["Ti", 9.38, 5.35, 1.12], ["Ti", 8.36, 4.27, 5.8], ["Ti", 8.21, 10.5, 3.17], ["Ti", 11.98, 3.34, 0.48], ["Ti", 0.13, 9.64, 5.49], ["Ti", 10.06, 8.38, 5.57], ["Ti", 10.59, 5.2, 11.03], ["Ti", 5.22, 5.59, 10.66], ["Ti", 6.06, 2.07, 5.64], ["Ti", 7.47, 7.84, 2.96], ["Ti", 8.0, 8.75, 7.96], ["Ti", 6.24, 10.9, 9.27], ["Ti", 3.05, 8.27, 5.37], ["Ti", 6.99, 0.05, 1.46], ["Ti", 1.26, 8.61, 10.01], ["Ti", 0.37, 4.52, 5.9], ["Ti", 0.32, 10.79, 12.24], ["Ti", 4.14, 7.49, 2.39], ["Ti", 9.32, 2.41, 1.21], ["Ti", 10.42, 11.93, 10.38], ["Ti", 2.75, 10.97, 4.16], ["Ti", 4.56, 8.45, 9.87], ["Ti", 8.76, 1.56, 4.32], ["Ti", 2.03, 0.03, 8.44], ["Ti", 1.08, 1.44, 5.43]]}, "notes_on_the_results": {"doubts": ["Its Si atoms have on average 0.1 N within 2.2 Å. So fast a quench keeps much of the melt's chemical order, and a real film may have more such bonds, and another resistivity."]}, "run_times": ["melting and quenching, on the learned potential PET-MAD-XS, 3 runs (140 atoms): 1,273 to 1,281 s each on 4 vCPUs (AMD EPYC).", "relaxations with the learned potential PET-MAD, and not DFT, 3 runs (140 atoms): 21 to 41 s each on 4 vCPUs (AMD EPYC, Intel Xeon).", "PBEsol relaxation, in VASP, 6 runs (140 atoms): 943 to 3,055 s each on 32 vCPUs (AMD EPYC).", "r²SCAN single point with optical matrix elements, in VASP, 3 runs (140 atoms): 865 to 1,523 s each on 32 vCPUs (AMD EPYC).", "PBEsol single point with optical matrix elements, in VASP, 3 runs (140 atoms): 731 to 847 s each on 32 vCPUs (AMD EPYC, Intel Xeon).", "LDA single point with optical matrix elements, in VASP, 3 runs (140 atoms): 764 to 812 s each on 32 vCPUs (AMD EPYC, Intel Xeon)."]}